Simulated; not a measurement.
{"formula": "LiSrAl3N4", "space_group": "P-1", "property": "an insulator's quasiparticle gap, with spin–orbit coupling", "method": {"name": "G₀W₀ with spin–orbit coupling, starting from the crystal as relaxed in r²SCAN", "program": "dft", "run_in": "G₀W₀ with spin–orbit coupling", "as_run": ["G₀W₀ from r²SCAN, by the DFT code, on the structure that r²SCAN relaxed in the DFT code, with the screening's full dependence on frequency and without phonons. Each band edge is then moved as spin–orbit coupling moves it in r²SCAN."], "by_quantity": ["band gap, least direct gap: G₀W₀ from r²SCAN, plus r²SCAN's shift by spin–orbit coupling"], "in_general": "One step of many-body perturbation theory corrects the band edges, usually r²SCAN's. With elements beyond Ni, each then moves as spin–orbit coupling moves it in r²SCAN. Excitons and phonons are left out. On 23 heavy-atom crystals it missed measured gaps by 0.2 eV on average and 0.9 at worst, mostly too wide. Beyond those, CsF's was 0.8 too narrow. Copper's filled d levels make gaps about 1 eV too narrow, probably partly because our basis is incomplete. The DFT code calculates the quasiparticle levels, and r²SCAN's with and without the coupling. Our own scripts extrapolate the first in plane waves and k-points, interpolate them onto the crystal's denser bands, and add the coupling's effect.", "caveats": ["No parameter was fitted to measurement, but r²SCAN is G₀W₀'s usual start here because it came nearest to measured gaps in tests, which may have included this crystal."]}, "notes": ["G₀W₀ from r²SCAN, by the DFT code, on the structure that r²SCAN relaxed in the DFT code, with the screening's full dependence on frequency and without phonons. Each band edge is then moved as spin–orbit coupling moves it in r²SCAN."], "caution": "Some of these results are doubtful; see the notes after them.", "values": {"band_gap_by_G₀W₀_plus_r²SCAN's_shift_by_spin–orbit_coupling_in_eV": 4.78, "least_direct_gap_by_G₀W₀_plus_r²SCAN's_shift_by_spin–orbit_coupling_in_eV": 5.11, "excess_of_the_least_direct_gap_over_the_band_gap_by_G₀W₀_plus_r²SCAN's_shift_by_spin–orbit_coupling_in_eV": 0.33}, "structure": {"cell": {"a": 5.838, "b": 7.473, "c": 9.917, "alpha": 83.63, "beta": 76.83, "gamma": 79.59}, "sites": [["Li", "2i", 0.0313, 0.1738, 0.3881], ["Li", "2i", 0.2897, 0.3203, 0.8552], ["Sr", "2i", 0.4762, 0.1159, 0.1283], ["Sr", "2i", 0.4957, 0.366, 0.3727], ["Al", "2i", 0.031, 0.939, 0.1244], ["Al", "2i", 0.0524, 0.4543, 0.6232], ["Al", "2i", 0.0635, 0.7035, 0.8669], ["Al", "2i", 0.3216, 0.057, 0.6003], ["Al", "2i", 0.325, 0.5597, 0.1019], ["Al", "2i", 0.3318, 0.7915, 0.3525], ["N", "2i", 0.1144, 0.4171, 0.2202], ["N", "2i", 0.1263, 0.145, 0.9957], ["N", "2i", 0.1507, 0.6324, 0.4716], ["N", "2i", 0.1589, 0.9093, 0.7387], ["N", "2i", 0.3018, 0.7908, 0.1674], ["N", "2i", 0.331, 0.2952, 0.6438], ["N", "2i", 0.3373, 0.0228, 0.4117], ["N", "2i", 0.3488, 0.5686, 0.9075]], "relaxed_in": "r²SCAN", "starting_structure": "a calculated one from the Materials Project"}, "notes_on_the_results": {"notes": ["Band gap in G₀W₀, with spin–orbit coupling: 4.78 eV, indirect, from a point near k = (0.13, 0.33, 0.5) to the zone-boundary point k = (0.5, 0.5, 0.5). The least direct gap is 5.11 eV, at a point near k = (0.24, 0.41, 0.56). Here k is in the reciprocal axes of the conventional cell. Without the coupling the band gap is 4.78 eV. The steps and the error that follow are of that gap.", "In r²SCAN, G₀W₀'s two edge states lie 3.45 eV apart. With bare exact exchange in place of r²SCAN's exchange and correlation they would lie 11.1 eV apart, so screening takes back 6.3 eV. The quasiparticles' weights Z are 0.78 at the top and 0.83 at the bottom.", "Convergence: 16 k-points, with the screening and the empty bands cut off at 100 eV, give an unconverged 4.28 eV. Extrapolating the mesh, from 8 and 16 points, changes that by 0.00 eV. Extrapolating the basis, by runs with harder PAW files and cutoffs of up to 260 eV on a coarser mesh, and by a remainder that is fitted to higher cutoffs in small cells, changes it by +0.50 eV. An edge lies between the mesh's points, where the correction is interpolated. The numerical error is about ±0.09 eV, mostly from the basis."], "on_the_method": {"caveats": ["An edge lies between the mesh's points, where the correction is interpolated. The numerical error is about ±0.09 eV, mostly from the basis."], "uncertainty_of_the_calculation": {"band gap": "0.09 eV"}}}, "run_times": {"this_calculation": ["G₀W₀@r²SCAN quasiparticle energies with their ground state, 2 runs (36 atoms): 26 s (8 k-points, 1,022 bands, 100 eV screening cutoff) and 50 s (2 k-points, 2,121 bands, 165 eV screening cutoff) on 16 vCPUs (Intel Xeon).", "G₀W₀@r²SCAN quasiparticle energies with their ground state, 2 runs (36 atoms): 49 s (16 k-points, 1,022 bands, 100 eV screening cutoff) and 2.0 min (2 k-points, 4,066 bands, 260 eV screening cutoff) on 60 vCPUs (AMD EPYC).", "G₀W₀@r²SCAN quasiparticle energies with their ground state, 2 runs (36 atoms, 2 k-points): 34 s (1,022 bands, 100 eV screening cutoff) and 67 s (1,142 bands, 105 eV screening cutoff) on 4 vCPUs (Intel Xeon).", "r²SCAN single point with band energies, 2 runs (36 atoms, 30 k-points): 10 s (bands at 3 k-points) and 30 s (bands at 8 k-points) on 16 vCPUs.", "r²SCAN+SOC single point with band energies (36 atoms, 30 k-points, with a search for the band edges over many further k-points): 70 s on 16 vCPUs (Intel Xeon).", "Together these used 3.7 vCPU-hours."]}}